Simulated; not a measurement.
{"material": "amorphous SiO₂/largely crystalline HfO₂ with an oxide layer of 75% Sc and 25% Bi", "family": "dipole layers between amorphous silica and largely crystalline hafnia", "design": {"dopant": "Bi", "codopant": "Sc", "share": 75}, "added_cations_1e14_per_cm2": {"Bi": 1.81, "Sc": 5.44}, "method": "Learned potentials made this structure. NEP89 quenched the two films, and PET-MAD relaxed them, and then, with every mass set to 25 u, melted the middle of the stack at 5000 K, held it at 3200 K for 4.5 ps, cooled it to 1400 K in 9 ps and then to 100 K, and relaxed it. r²SCAN at 500 eV (PAW, Γ point, dipole correction) then relaxed it for up to 12 steps, towards 0.12 eV/Å. Atoms tagged 0 stayed where the potentials put them, and those tagged 2 moved as one body. The undoped stacks' and crystalline oxides' values were calculated beforehand in the DFT code, with the same PAW files. A threshold shift is the vacuum step of a blank, which is the same stack with a layer of HfO₂, less this stack's.", "check_against_measurements": "This method missed its check: for six elements, differences between mean shifts were 0.32 V off, where 0.25 was allowed and predicting no change gives 0.44. That supports a large change's direction, and not its size. The other quantities are unchecked. No measured shift was compared for Bi. Measured with Sc alone, in other stacks: −0.05 V for a whole film of its oxide, with fixed charge taken out (Adachi et al., ECS Transactions 11(4), 157, 2007).", "limits": "There is no silicon channel, gate metal or fixed charge, and the layer was put at the interface by hand. The potentials have no explicit long-range electrostatics. PET-MAD's energies favour large dipoles more than r²SCAN's do, so it probably exaggerates differences between layers. The slab's free faces can set its gap. The melt's height is fixed by an assumed volume for each oxide, which the added thickness mostly repeats.", "note": "This is one small glass. Its step scatters from glass to glass by 0.6 to 1.2 V, depending on the layer, so only the mean of many is a prediction. A state's shares are as the DFT code divides it among the atoms, and another division would give other shares.", "zero_of_the_shifts": "The blank only adds HfO₂ to HfO₂, which should shift nothing, yet its vacuum step lies 0.26 ± 0.05 V from that of the stack with no layer, for an unknown cause. So the zero of these shifts is unsure by about that much, and those from the blank were mostly more negative than the measured ones.", "threshold_shift_of_all_cells_V": {"mean": -0.292, "standard_error": 0.066, "cells": 126, "mean_from_the_stack_with_no_layer": -0.022}, "r2SCAN": {"vacuum_step_hafnia_less_silica_eV": -1.784, "slab_gap_eV": 3.926, "highest_filled_state_shares": {"Si": 0.03, "O": 0.94, "Hf": 0.0, "Bi": 0.0, "Sc": 0.03}, "lowest_empty_state_shares": {"Si": 0.01, "O": 0.38, "Hf": 0.26, "Bi": 0.05, "Sc": 0.3}, "threshold_shift_V": 0.822, "largest_force_left_eV_per_angstrom": 0.099, "dopants": {"Bi": {"effective_coordination_number": 4.08, "oxygen_bond_angstrom": 2.218, "share_of_its_oxygens_on_Si": 0.44, "share_of_its_oxygens_on_Hf": 0.67}, "Sc": {"effective_coordination_number": 4.51, "oxygen_bond_angstrom": 2.051, "share_of_its_oxygens_on_Si": 0.56, "share_of_its_oxygens_on_Hf": 0.52}}, "Si_O_Si_bridges": 38, "oxygens_on_one_Si": 21, "O_O_bonds": 0}, "structure_from_the_learned_potentials": {"cell_angstrom": [10.5, 10.5, 29.0], "elements": "Si O Si O O Si Si O Si O O O O Si O Si O O O O Si O Si O O Si Si Si O O O O Si O O Si O O O Si O O O Si O Si O O O O O O O Si Si O O O O O O O Si Si Si O Si O O Si O O Hf Hf Hf Hf Hf O O O Hf Hf O Hf Hf O O O O O O Hf O O O O O O Hf Hf O Hf O O O O O O Hf O O O Hf O Hf O Hf Hf O O O O O Hf O Hf O O O O O Hf Hf O Hf Hf O O O O O O O O O Bi Sc Sc O Sc O Sc Bi O O Sc O O O O O Sc O O", "tags": "11110010100100000000010111100001010100101010001010110011000111111111001122212222211122112112121211111212111212122212112122121212122112212111212211111111111111111111", "positions_angstrom": [[7.239, 4.816, 9.142], [5.37, 2.1, 11.829], [0.272, 9.336, 16.627], [1.049, 6.274, 18.018], [0.617, 8.298, 5.776], [5.634, 7.336, 8.456], [5.675, 3.7, 11.708], [6.863, 6.361, 8.906], [9.469, 5.194, 13.856], [8.092, 10.269, 7.852], [0.619, 5.64, 5.911], [4.949, 7.981, 9.753], [3.835, 1.949, 5.286], [0.667, 4.243, 6.742], [4.625, 6.351, 7.63], [8.202, 0.136, 6.258], [4.425, 3.103, 7.527], [7.179, 9.641, 5.446], [0.771, 4.534, 8.34], [8.822, 2.155, 8.486], [4.677, 1.736, 8.365], [6.269, 4.044, 10.195], [8.435, 2.931, 7.119], [4.67, 10.229, 11.129], [0.303, 6.279, 10.326], [1.371, 2.006, 12.593], [4.126, 1.249, 11.255], [1.352, 7.004, 6.372], [7.817, 1.752, 6.135], [5.42, 7.312, 5.284], [9.778, 3.491, 6.419], [2.688, 5.596, 9.866], [3.579, 0.453, 5.928], [9.487, 5.336, 12.269], [2.006, 3.444, 6.309], [4.112, 7.85, 13.72], [9.753, 10.49, 5.777], [1.272, 7.04, 8.005], [5.264, 6.813, 14.192], [5.799, 8.831, 5.85], [4.449, 9.269, 14.443], [2.869, 7.014, 5.823], [2.815, 1.317, 12.205], [7.788, 0.97, 8.9], [6.238, 1.427, 8.689], [0.658, 9.84, 6.274], [8.691, 4.908, 9.876], [2.009, 0.063, 5.719], [1.29, 2.418, 14.134], [0.725, 9.852, 7.882], [8.331, 0.631, 10.381], [0.411, 5.486, 14.486], [3.978, 0.544, 7.506], [3.627, 3.347, 6.131], [3.956, 8.84, 10.696], [0.096, 9.251, 10.437], [5.976, 8.555, 7.443], [4.214, 4.76, 5.532], [7.401, 4.099, 7.642], [2.612, 9.239, 9.86], [10.202, 8.143, 15.486], [3.876, 1.846, 9.761], [9.275, 6.105, 10.857], [1.298, 5.878, 9.122], [8.73, 8.04, 14.734], [3.636, 9.423, 18.841], [1.161, 9.944, 9.466], [8.504, 7.481, 10.978], [4.566, 9.791, 5.368], [4.319, 6.324, 6.028], [1.109, 1.063, 9.635], [3.83, 7.98, 12.085], [6.846, 4.466, 22.184], [9.434, 2.713, 23.283], [4.183, 9.716, 23.275], [2.558, 4.674, 18.3], [9.436, 9.713, 23.28], [8.287, 0.967, 23.708], [5.437, 6.214, 21.7], [2.715, 6.215, 21.895], [1.6, 4.466, 22.187], [1.561, 6.567, 15.618], [9.539, 2.98, 17.456], [0.115, 2.7, 19.483], [9.433, 6.212, 23.282], [5.477, 4.469, 23.659], [1.105, 9.851, 18.209], [1.349, 4.529, 20.02], [0.227, 7.968, 23.649], [6.724, 4.542, 19.929], [8.364, 1.538, 15.286], [1.6, 7.967, 22.179], [6.359, 7.968, 19.83], [8.285, 4.466, 23.711], [9.122, 7.964, 19.831], [0.226, 4.462, 23.656], [9.341, 4.323, 19.657], [1.185, 7.976, 20.08], [2.338, 8.02, 18.482], [2.612, 0.84, 18.383], [6.152, 10.02, 17.521], [6.849, 7.961, 22.18], [3.534, 6.528, 19.027], [2.713, 2.718, 21.899], [6.233, 6.409, 17.666], [1.736, 2.74, 18.131], [2.793, 5.272, 16.427], [0.188, 2.708, 21.701], [5.642, 2.664, 19.603], [7.967, 6.212, 21.889], [6.844, 2.631, 18.01], [5.434, 2.724, 21.699], [6.85, 0.966, 22.181], [2.712, 9.717, 21.887], [10.207, 9.706, 19.685], [5.476, 0.968, 23.648], [4.981, 0.042, 15.852], [5.431, 6.112, 19.464], [8.287, 7.959, 23.708], [1.754, 8.414, 16.548], [7.962, 2.718, 21.894], [3.036, 7.97, 23.706], [6.683, 0.934, 20.105], [4.183, 2.718, 23.285], [7.114, 4.432, 16.035], [1.597, 0.966, 22.181], [9.104, 3.707, 14.327], [3.036, 0.964, 23.706], [9.389, 1.02, 19.402], [0.185, 9.717, 21.695], [5.477, 7.966, 23.652], [8.061, 4.298, 17.984], [7.115, 2.993, 14.648], [3.036, 4.469, 23.716], [4.185, 6.217, 23.285], [10.222, 6.205, 19.586], [5.436, 9.712, 21.692], [3.337, 0.691, 16.576], [9.402, 9.196, 17.662], [1.349, 1.002, 20.102], [0.192, 6.211, 21.702], [4.367, 4.171, 18.984], [0.227, 0.961, 23.655], [7.959, 9.713, 21.898], [8.454, 6.386, 14.43], [8.11, 0.89, 17.407], [8.995, 9.353, 11.468], [10.227, 2.047, 10.43], [6.725, 3.922, 12.922], [10.304, 2.192, 15.389], [4.236, 1.306, 19.37], [7.79, 7.885, 18.094], [2.382, 5.187, 11.9], [0.025, 1.169, 12.163], [2.69, 7.211, 14.19], [5.449, 9.924, 19.549], [8.837, 6.18, 17.974], [8.688, 8.949, 13.443], [4.315, 4.504, 11.967], [7.557, 8.127, 15.891], [5.702, 1.666, 15.126], [6.523, 6.348, 15.568], [0.172, 0.322, 16.029], [1.208, 3.302, 11.537]]}, "structure_after_r2SCAN": {"cell_angstrom": [10.5, 10.5, 29.0], "elements": "Si O Si O O Si Si O Si O O O O Si O Si O O O O Si O Si O O Si Si Si O O O O Si O O Si O O O Si O O O Si O Si O O O O O O O Si Si O O O O O O O Si Si Si O Si O O Si O O Hf Hf Hf Hf Hf O O O Hf Hf O Hf Hf O O O O O O Hf O O O O O O Hf Hf O Hf O O O O O O Hf O O O Hf O Hf O Hf Hf O O O O O Hf O Hf O O O O O Hf Hf O Hf Hf O O O O O O O O O Bi Sc Sc O Sc O Sc Bi O O Sc O O O O O Sc O O", "tags": "11110010100100000000010111100001010100101010001010110011000111111111001122212222211122112112121211111212111212122212112122121212122112212111212211111111111111111111", "positions_angstrom": [[7.237, 4.82, 9.118], [5.402, 2.142, 11.82], [0.215, 9.672, 16.446], [0.973, 6.652, 17.824], [0.617, 8.298, 5.776], [5.634, 7.336, 8.456], [5.666, 3.742, 11.637], [6.863, 6.361, 8.906], [9.426, 5.427, 13.784], [8.092, 10.269, 7.852], [0.619, 5.64, 5.911], [4.96, 8.015, 9.74], [3.835, 1.949, 5.286], [0.667, 4.243, 6.742], [4.625, 6.351, 7.63], [8.202, 0.136, 6.258], [4.425, 3.103, 7.527], [7.179, 9.641, 5.446], [0.771, 4.534, 8.34], [8.822, 2.155, 8.486], [4.677, 1.736, 8.365], [6.245, 4.036, 10.124], [8.435, 2.931, 7.119], [4.676, 10.286, 11.099], [0.311, 6.299, 10.298], [1.413, 2.166, 12.547], [4.142, 1.308, 11.247], [1.352, 7.004, 6.372], [7.817, 1.752, 6.135], [5.42, 7.312, 5.284], [9.778, 3.491, 6.419], [2.709, 5.635, 9.844], [3.579, 0.453, 5.928], [9.45, 5.428, 12.204], [2.006, 3.444, 6.309], [4.044, 8.048, 13.622], [9.753, 10.49, 5.777], [1.272, 7.04, 8.005], [5.175, 6.983, 14.07], [5.799, 8.831, 5.85], [4.419, 9.474, 14.304], [2.869, 7.014, 5.823], [2.836, 1.405, 12.208], [7.788, 0.97, 8.9], [6.238, 1.427, 8.689], [0.658, 9.84, 6.274], [8.692, 4.916, 9.842], [2.009, 0.063, 5.719], [1.32, 2.715, 14.048], [0.725, 9.852, 7.882], [8.332, 0.653, 10.376], [0.364, 5.752, 14.39], [3.978, 0.544, 7.506], [3.627, 3.347, 6.131], [3.956, 8.916, 10.625], [0.154, 9.319, 10.46], [5.976, 8.555, 7.443], [4.214, 4.76, 5.532], [7.401, 4.099, 7.642], [2.639, 9.318, 9.777], [10.135, 8.414, 15.375], [3.877, 1.887, 9.756], [9.268, 6.154, 10.774], [1.311, 5.878, 9.108], [8.673, 8.279, 14.622], [3.499, 9.829, 18.733], [1.175, 10.005, 9.444], [8.499, 7.532, 10.868], [4.566, 9.791, 5.368], [4.319, 6.324, 6.028], [1.108, 1.124, 9.589], [3.759, 8.073, 12.002], [6.71, 4.877, 21.996], [9.297, 3.123, 23.095], [4.047, 10.126, 23.088], [2.47, 5.043, 18.138], [9.3, 10.123, 23.092], [8.15, 1.377, 23.52], [5.301, 6.624, 21.512], [2.579, 6.626, 21.707], [1.463, 4.876, 21.999], [1.458, 6.869, 15.53], [9.444, 3.342, 17.34], [-0.009, 3.078, 19.289], [9.296, 6.622, 23.094], [5.341, 4.879, 23.471], [1.002, 10.227, 18.021], [1.231, 4.937, 19.838], [0.091, 8.378, 23.461], [6.626, 4.928, 19.761], [8.322, 1.78, 15.216], [1.464, 8.377, 21.991], [6.25, 8.357, 19.644], [8.149, 4.876, 23.523], [9.009, 8.338, 19.636], [0.09, 4.872, 23.469], [9.231, 4.714, 19.51], [1.071, 8.366, 19.896], [2.247, 8.416, 18.317], [2.498, 1.23, 18.186], [5.996, 10.33, 17.332], [6.712, 8.371, 21.993], [3.456, 6.926, 18.799], [2.576, 3.128, 21.711], [6.196, 6.705, 17.527], [1.627, 3.124, 17.947], [2.697, 5.529, 16.262], [0.052, 3.118, 21.513], [5.523, 3.059, 19.425], [7.831, 6.622, 21.701], [6.721, 3.021, 17.834], [5.298, 3.134, 21.512], [6.714, 1.376, 21.993], [2.576, 10.127, 21.7], [10.106, 10.084, 19.492], [5.34, 1.378, 23.46], [4.857, 0.327, 15.668], [5.324, 6.495, 19.3], [8.15, 8.369, 23.52], [1.707, 8.771, 16.384], [7.826, 3.128, 21.706], [2.9, 8.38, 23.518], [6.558, 1.328, 19.92], [4.047, 3.128, 23.097], [7.043, 4.723, 15.878], [1.461, 1.376, 21.993], [9.07, 3.958, 14.31], [2.9, 1.375, 23.519], [9.284, 1.39, 19.277], [0.049, 10.127, 21.507], [5.341, 8.377, 23.464], [7.952, 4.676, 17.844], [7.085, 3.231, 14.544], [2.9, 4.88, 23.528], [4.049, 6.627, 23.097], [10.133, 6.578, 19.397], [5.299, 10.122, 21.504], [3.232, 1.007, 16.396], [9.319, 9.569, 17.466], [1.246, 1.396, 19.911], [0.056, 6.622, 21.514], [4.267, 4.579, 18.851], [0.09, 1.371, 23.467], [7.823, 10.124, 21.711], [8.408, 6.633, 14.311], [7.938, 1.239, 17.288], [8.979, 9.402, 11.365], [10.265, 2.155, 10.384], [6.769, 4.061, 12.778], [10.288, 2.484, 15.26], [4.13, 1.716, 19.146], [7.7, 8.232, 17.921], [2.404, 5.273, 11.873], [0.054, 1.351, 12.153], [2.611, 7.489, 14.13], [5.322, 10.312, 19.365], [8.786, 6.54, 17.774], [8.612, 9.173, 13.332], [4.307, 4.522, 11.926], [7.481, 8.396, 15.746], [5.646, 1.94, 15.007], [6.462, 6.608, 15.432], [0.197, 0.624, 15.79], [1.285, 3.412, 11.434]]}, "run_times": ["melt and quench of 2 cells with the learned potential PET-MAD, 64 runs (164 atoms): 3,296 to 5,388 s each on 4 vCPUs (AMD EPYC).", "r²SCAN relaxation, 126 runs (164 atoms): 92 to 1,962 s each on 16 vCPUs (AMD EPYC, Intel Xeon).", "HSE06 single point, 4 runs (164 atoms): 405 to 858 s each on 16 vCPUs (AMD EPYC, Intel Xeon)."]}